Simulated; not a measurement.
{"series": "Ions by the loss of Cl from MoClBrₙ, in the gas", "what_changes": "the number of Br ligands, n", "about": "These values are gathered from the members' own records, and the series may have further members that aren't given here. A pair of members is compared in the methods that have both. The methods disagree on it if two put it in opposite orders, each by more than any stated margin, and it's otherwise too close to tell if one is within that margin. Signs are counted likewise. A percentage is null where the mean size is within the margin. Agreement between methods doesn't show that they're right.", "quantities": [{"quantity": "the threshold at 0 K of dissociative attachment, with the electron on what is lost, in eV", "methods_and_checks": ["A threshold is the least energy that an electron has to bring for the parts at rest, with no barrier or resonance calculated, and a negative one means that the step gives out energy. Single points in PySCF, in a triple-zeta basis with diffuse functions (quadruple zeta for CCSD(T)), on ωB97X-D3(BJ) structures, with a shared spin–orbit shift and, unless the value is vertical, zero-point energy. A member may never have been made. Each ion has the lowest form that any start reached. Other isomers weren't searched for, and may lie lower. Thresholds of attachment aren't checked against measurements."], "members": [{"member": "e⁻ + MoCl → Mo + Cl⁻", "ωB97M-V": 0.26, "PBE0-D3(BJ)": 0.23, "r²SCAN-D4": 0.2, "B2GP-PLYP-D3(BJ)": 0.33, "CCSD(T)": 0.2}, {"member": "e⁻ + MoClBr → MoBr + Cl⁻", "ωB97M-V": 0.31, "PBE0-D3(BJ)": 0.34, "r²SCAN-D4": 0.37, "B2GP-PLYP-D3(BJ)": 0.41, "CCSD(T)": 0.36}, {"member": "e⁻ + MoClBr2 → MoBr2 + Cl⁻", "ωB97M-V": 0.3, "PBE0-D3(BJ)": 0.4, "r²SCAN-D4": 0.45, "B2GP-PLYP-D3(BJ)": 0.47, "CCSD(T)": 0.37}, {"member": "e⁻ + MoClBr3 → MoBr3 + Cl⁻", "ωB97M-V": -0.25, "PBE0-D3(BJ)": -0.05, "r²SCAN-D4": 0.13, "B2GP-PLYP-D3(BJ)": 0.08, "CCSD(T)": -0.12}, {"member": "e⁻ + MoClBr4 → MoBr4 + Cl⁻", "ωB97M-V": -1.92, "PBE0-D3(BJ)": -1.68, "r²SCAN-D4": -1.57, "B2GP-PLYP-D3(BJ)": -1.46, "CCSD(T)": -1.68}], "agreement": {"margin": 0.05, "all methods": {"on_each_member's_sign": {"agree": 4, "disagree": 1}, "on_each_pair's_order": {"agree": 7, "disagree": 0, "too_close_to_tell": 3}}, "PBE0-D3(BJ) against ωB97M-V": {"on_each_member's_sign": {"agree": 4, "disagree": 0, "too_close_to_tell": 1}, "on_each_pair's_order": {"agree": 7, "disagree": 0, "too_close_to_tell": 3}, "mean_difference": 0.108, "mean_absolute_difference_as_percent_of_the_mean_size": 19.7, "mean_absolute_difference_in_changes_between_members_as_percent_of_their_mean_size": 14.2}, "r²SCAN-D4 against ωB97M-V": {"on_each_member's_sign": {"agree": 4, "disagree": 1}, "on_each_pair's_order": {"agree": 7, "disagree": 0, "too_close_to_tell": 3}, "mean_difference": 0.176, "mean_absolute_difference_as_percent_of_the_mean_size": 32.9, "mean_absolute_difference_in_changes_between_members_as_percent_of_their_mean_size": 23.4}, "B2GP-PLYP-D3(BJ) against ωB97M-V": {"on_each_member's_sign": {"agree": 4, "disagree": 1}, "on_each_pair's_order": {"agree": 7, "disagree": 0, "too_close_to_tell": 3}, "mean_difference": 0.226, "mean_absolute_difference_as_percent_of_the_mean_size": 37.2, "mean_absolute_difference_in_changes_between_members_as_percent_of_their_mean_size": 20.2}, "CCSD(T) against ωB97M-V": {"on_each_member's_sign": {"agree": 5, "disagree": 0}, "on_each_pair's_order": {"agree": 7, "disagree": 0, "too_close_to_tell": 3}, "mean_difference": 0.086, "mean_absolute_difference_as_percent_of_the_mean_size": 18.1, "mean_absolute_difference_in_changes_between_members_as_percent_of_their_mean_size": 13.6}}}, {"quantity": "the threshold at 0 K of dissociative ionisation, in eV", "methods_and_checks": ["A threshold is the least energy that an electron has to bring for the parts at rest, with no barrier or resonance calculated, and a negative one means that the step gives out energy. Single points in PySCF, in a triple-zeta basis with diffuse functions (quadruple zeta for CCSD(T)), on ωB97X-D3(BJ) structures, with a shared spin–orbit shift and, unless the value is vertical, zero-point energy. A member may never have been made. Each ion has the lowest form that any start reached. Other isomers weren't searched for, and may lie lower. The check that follows covers only the members that are marked as within it. On 16 measured thresholds of dissociative ionisation (of halomethanes, three hydrides and three carbonyls), ωB97M-V is off by a mean of 0.25 eV (2.1%), which passes the limit of 3% that was set beforehand, as do its trends."], "members": [{"member": "e⁻ + MoCl → Mo⁺ + Cl + 2 e⁻", "ωB97M-V": 10.76, "PBE0-D3(BJ)": 10.94, "r²SCAN-D4": 11.25, "B2GP-PLYP-D3(BJ)": 10.81, "CCSD(T)": 10.81}, {"member": "e⁻ + MoClBr → MoBr⁺ + Cl + 2 e⁻", "ωB97M-V": 11.85, "PBE0-D3(BJ)": 11.95, "r²SCAN-D4": 12.18, "B2GP-PLYP-D3(BJ)": 11.9, "CCSD(T)": 11.98}, {"member": "e⁻ + MoClBr2 → MoBr2⁺ + Cl + 2 e⁻", "ωB97M-V": 12.43, "PBE0-D3(BJ)": 12.34, "r²SCAN-D4": 12.32, "B2GP-PLYP-D3(BJ)": 12.3, "CCSD(T)": 12.32}, {"member": "e⁻ + MoClBr3 → MoBr3⁺ + Cl + 2 e⁻", "ωB97M-V": 12.18, "PBE0-D3(BJ)": 12.11, "r²SCAN-D4": 12.13, "B2GP-PLYP-D3(BJ)": 12.04, "CCSD(T)": 12.04}, {"member": "e⁻ + MoClBr4 → MoBr4⁺ + Cl + 2 e⁻", "ωB97M-V": 10.3, "PBE0-D3(BJ)": 10.25, "r²SCAN-D4": 10.23, "B2GP-PLYP-D3(BJ)": 10.15, "CCSD(T)": 10.24}], "agreement": {"margin": 0.05, "all methods": {"on_each_member's_sign": {"agree": 5, "disagree": 0}, "on_each_pair's_order": {"agree": 9, "disagree": 0, "too_close_to_tell": 1}}, "PBE0-D3(BJ) against ωB97M-V": {"on_each_member's_sign": {"agree": 5, "disagree": 0}, "on_each_pair's_order": {"agree": 10, "disagree": 0}, "mean_difference": 0.014, "mean_absolute_difference_as_percent_of_the_mean_size": 0.9, "mean_absolute_difference_in_changes_between_members_as_percent_of_their_mean_size": 12.5}, "r²SCAN-D4 against ωB97M-V": {"on_each_member's_sign": {"agree": 5, "disagree": 0}, "on_each_pair's_order": {"agree": 9, "disagree": 0, "too_close_to_tell": 1}, "mean_difference": 0.118, "mean_absolute_difference_as_percent_of_the_mean_size": 1.8, "mean_absolute_difference_in_changes_between_members_as_percent_of_their_mean_size": 28.2}, "B2GP-PLYP-D3(BJ) against ωB97M-V": {"on_each_member's_sign": {"agree": 5, "disagree": 0}, "on_each_pair's_order": {"agree": 10, "disagree": 0}, "mean_difference": -0.064, "mean_absolute_difference_as_percent_of_the_mean_size": 0.9, "mean_absolute_difference_in_changes_between_members_as_percent_of_their_mean_size": 10.4}, "CCSD(T) against ωB97M-V": {"on_each_member's_sign": {"agree": 5, "disagree": 0}, "on_each_pair's_order": {"agree": 10, "disagree": 0}, "mean_difference": -0.026, "mean_absolute_difference_as_percent_of_the_mean_size": 0.9, "mean_absolute_difference_in_changes_between_members_as_percent_of_their_mean_size": 12.3}}}, {"quantity": "the threshold at 0 K of dissociative attachment, with the electron on what remains, in eV", "methods_and_checks": ["A threshold is the least energy that an electron has to bring for the parts at rest, with no barrier or resonance calculated, and a negative one means that the step gives out energy. Single points in PySCF, in a triple-zeta basis with diffuse functions (quadruple zeta for CCSD(T)), on ωB97X-D3(BJ) structures, with a shared spin–orbit shift and, unless the value is vertical, zero-point energy. A member may never have been made. Each ion has the lowest form that any start reached. Other isomers weren't searched for, and may lie lower. Thresholds of attachment aren't checked against measurements."], "members": [{"member": "e⁻ + MoCl → Mo⁻ + Cl", "ωB97M-V": 3.23, "PBE0-D3(BJ)": 3.4, "r²SCAN-D4": 3.44, "B2GP-PLYP-D3(BJ)": 3.27, "CCSD(T)": 3.02}, {"member": "e⁻ + MoClBr → MoBr⁻ + Cl", "ωB97M-V": 2.66, "PBE0-D3(BJ)": 2.6, "r²SCAN-D4": 2.64, "B2GP-PLYP-D3(BJ)": 2.72, "CCSD(T)": 2.52}, {"member": "e⁻ + MoClBr2 → MoBr2⁻ + Cl", "ωB97M-V": 1.3, "PBE0-D3(BJ)": 1.33, "r²SCAN-D4": 1.48, "B2GP-PLYP-D3(BJ)": 1.42, "CCSD(T)": 1.21}, {"member": "e⁻ + MoClBr3 → MoBr3⁻ + Cl", "note": "CCSD(T) is unsure, since its triples move it by 0.65 eV for this value.", "ωB97M-V": 0.55, "PBE0-D3(BJ)": 0.84, "r²SCAN-D4": 1.17, "B2GP-PLYP-D3(BJ)": 1.0, "CCSD(T)": 0.67}, {"member": "e⁻ + MoClBr4 → MoBr4⁻ + Cl", "note": "CCSD(T) is unsure, since its triples move it by 0.90 eV for this value.", "ωB97M-V": -1.39, "PBE0-D3(BJ)": -0.96, "r²SCAN-D4": -0.62, "B2GP-PLYP-D3(BJ)": -0.62, "CCSD(T)": -1.07}], "agreement": {"margin": 0.05, "all methods": {"on_each_member's_sign": {"agree": 5, "disagree": 0}, "on_each_pair's_order": {"agree": 10, "disagree": 0}}, "PBE0-D3(BJ) against ωB97M-V": {"on_each_member's_sign": {"agree": 5, "disagree": 0}, "on_each_pair's_order": {"agree": 10, "disagree": 0}, "mean_difference": 0.172, "mean_absolute_difference_as_percent_of_the_mean_size": 10.7, "mean_absolute_difference_in_changes_between_members_as_percent_of_their_mean_size": 10.9}, "r²SCAN-D4 against ωB97M-V": {"on_each_member's_sign": {"agree": 5, "disagree": 0}, "on_each_pair's_order": {"agree": 10, "disagree": 0}, "mean_difference": 0.352, "mean_absolute_difference_as_percent_of_the_mean_size": 19.7, "mean_absolute_difference_in_changes_between_members_as_percent_of_their_mean_size": 17.8}, "B2GP-PLYP-D3(BJ) against ωB97M-V": {"on_each_member's_sign": {"agree": 5, "disagree": 0}, "on_each_pair's_order": {"agree": 10, "disagree": 0}, "mean_difference": 0.288, "mean_absolute_difference_as_percent_of_the_mean_size": 15.8, "mean_absolute_difference_in_changes_between_members_as_percent_of_their_mean_size": 16.3}, "CCSD(T) against ωB97M-V": {"on_each_member's_sign": {"agree": 5, "disagree": 0}, "on_each_pair's_order": {"agree": 10, "disagree": 0}, "mean_difference": 0.0, "mean_absolute_difference_as_percent_of_the_mean_size": 9.6, "mean_absolute_difference_in_changes_between_members_as_percent_of_their_mean_size": 11.6}}}]}